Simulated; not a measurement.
{"formula": "TbCr4Al8", "space_group": "I4/mmm", "property": "surface energy and work function", "of": {"face": "(1 0 0)", "terminations": ["Al, with Al at 0.67 Å and 4 Cr at 0.89 Å beneath it as cut", "TbAl4, with Al at 1.36 Å beneath it as cut"]}, "method": {"name": "r²SCAN on a slab", "program": "our DFT code", "known_error": "In our r²SCAN tests on four faces of Fe and Ni, work functions were 0.25 to 1.0 eV too low, and Fe's mean surface energy matched measurement; other magnets' are untested."}, "notes": ["The slab was started in the crystal's magnetic order, and no other was tried at the face.", "The surface stress is rough: in our test on one face of a metal, it went from 0.8 to 1.9 N/m with the mesh and the thickness.", "The moments are sizes, for each element's outermost atoms, however deep those lie. Each is within a sphere whose radius is about 0.4 of its atom's shortest bond, so a change in that bond at the face changes the value by that alone.", "The cut breaks 23.5 Al–Al (2.73 to 3.23 Å), 17.1 Cr–Al (2.61 to 2.75 Å), 8.5 Tb–Cr (3.44 Å) and 6.4 Tb–Al (3.15 to 3.30 Å) bonds per nm², for the two new faces together.", "The slab's two sides differ, so its energy and stress are their means, and any pair of numbers is in the order of the terminations.", "The slab is bare and stoichiometric. A learned potential (PET-OMat) chose its cut and starting positions, from which r²SCAN relaxed it, with its middle held. A reconstruction may have been missed, and no other thickness was tried.", "The remaining notes are on the crystal's structure and ground state.", "Tb is calculated as trivalent, with its 4f electrons held in the core, so their moment and levels are left out. Its PAW file is pslibrary's, regenerated with an added f projector that was set by agreement with VASP.", "r²SCAN can give a metal moments that are too large, or that the real one lacks, and can choose the wrong order."], "structure": {"cell": {"a": 9.017, "c": 5.19}, "sites": [["Tb", "2a", 0, 0, 0], ["Cr", "8f", 0.25, 0.25, 0.25], ["Al", "8i", 0.3488, 0, 0], ["Al", "8j", 0.2745, 0.5, 0]], "relaxed_in": "r²SCAN", "starting_structure": "a calculated one from the Materials Project", "slab": {"atoms": 52, "thickness_A": 18.0, "surface_cell": {"a": 5.19, "b": 9.02, "gamma": 90.0}}}, "values": {"mean_surface_energy_J_per_m2": 1.5, "work_function_eV": [4.57, 4.27], "mean_tensile_surface_stress_averaged_over_directions_N_per_m": 0.9, "outer_atoms_move_out_from_slab_middle_A": [{"Al": -0.09}, {"Al": 0.04, "Tb": -0.08}], "moment_within_spheres_of_topmost_atoms_μB": [{"Cr": 3.18}, {"Cr": 2.9}], "their_moment_within_spheres_in_the_crystal_μB": [{"Cr": 2.9}, {"Cr": 2.9}]}, "ground_state": {"method": "r²SCAN", "program": "our DFT code", "energy_above_hull_meV_per_atom": 0, "magnetic_order_without_4f_moments": "antiferromagnetic"}, "run_times": {"this_property": ["The learned potential PET-OMat, first guess at the structure, which DFT may not use (26 atoms): 9 s on 4 vCPUs (AMD EPYC).", "The learned potential PET-OMat, screening and relaxations of candidate slabs, 4 runs: from 37 s (at most 96 atoms, 1 face) to 3.0 min (at most 200 atoms, 6 faces) on 16 vCPUs, summing to 7.1 min.", "Our DFT code, r²SCAN relaxation in a fixed cell, 5 runs (spin-polarised, cell with vacuum): from 78 s (52 atoms, 21 k-points, 7 steps) to 7.6 min (78 atoms, 16 k-points, 6 steps) on 16 vCPUs, summing to 18 min.", "Our DFT code, r²SCAN single point, 8 runs (spin-polarised): from 1.8 min (26 atoms, 540 k-points) to 7.6 min (78 atoms, 36 k-points, cell with vacuum) on 16 vCPUs, summing to 26 min.", "Together these used 14 vCPU-hours.", "These runs were for 5 cuts of its faces together."]}}